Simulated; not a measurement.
{"material": "perovskite BaSnO₃, as a (001) film at −2% biaxial strain", "wanted": "its permittivity, soft modes and gap, as a capacitor's dielectric", "series": ["perovskite BaMO₃, as a (001) film at −2% biaxial strain: M changes", "perovskite BaSnO₃, as a (001) film under biaxial strain: the strain changes", "perovskite BaSnO₃, as a (hkl) film at −2% biaxial strain: the film's plane changes", "perovskite ASnO₃, as a (001) film at −2% biaxial strain: A changes"], "method": "Plane-wave PAW DFT in VASP 6.6.1 (a patched build, r10), at 0 K and without spin, in a neutral periodic cell, Ba₄Sn₄O₁₂. It has a cutoff of 600 eV, mostly the GW potentials, a correction for Pulay stress, and 16 k-points, moved a quarter of a step off Γ. The learned potential PET-MAD searched for distortions from 34 shaken starts, in 2 orientations, and PBEsol relaxed its lowest minimum. Each functional relaxed the atoms and the lattice itself, and went on downhill wherever a vibration at Γ was unstable, alone or with a strain, whose stiffness was taken from the learned potential. So only distortions with this cell's period were tried. The film is a bulk cell with no surfaces, which can stretch and shear out of its plane. Its strain is counted from the stress-free cell's lattice in the same functional, made cubic at its own volume, and is positive in tension. Force constants are by central differences: along all 57 directions in PBEsol, and along the soft and polar ones (12 in r²SCAN+rVV10 and 12 in the LDA) in the others, with PBEsol's between the rest. Optical permittivities and Born charges are by perturbation theory, which VASP doesn't have for meta-GGAs. So each permittivity that is labelled r²SCAN+rVV10 has that functional's structure and forces, but PBEsol's optical part and Born charges on that structure. For fields of 1 MV/cm, the atoms are relaxed at fixed strain under the field's forces on their zero-field Born charges, with the symmetry that the field leaves. Gaps are on a finer mesh through Γ. A hybrid's is for the r²SCAN+rVV10 structure, as PBEsol's gap there plus the hybrid's change from it on a coarse mesh. The dielectric-dependent hybrid is PBE0 with its share of exact exchange set to 1 over PBEsol's mean optical permittivity there.", "definitions": "Permittivities are relative and at fixed strain, for one domain with classical ions at 0 K, and have no part from moving walls, hopping defects or carriers. a, b and c are the conventional axes of the ideal perovskite structure, as this cell deforms them. Where it shears them, values along a, b and c are along the three perpendicular directions that lie nearest to them. A mean is a third of the trace. A numerical range is for every force constant being 0.1 eV/Å² stiffer or softer, and a permittivity is given as over a value where a direction that carries a dipole is too flat to resolve. The permittivity between two fields is the change in electric displacement over the change in field, each applied to the relaxed cell. An axis's soft mode is the lowest transverse vibration that gives at least a tenth of the ions' permittivity along it, or else the one that gives most. Where several give about a tenth, a slight change in the forces can change which that is. Even with no strain, a film's plane can split equal vibrations, and so their share. A negative frequency is an imaginary one. A polar distortion is one that allows a polarisation which the ions on their ideal sites wouldn't, and may be only a dopant's off-centring. Shifts are from the nearest ideal sites, less the anions' mean shift. Their polarisation has no part from the electrons, and includes that of the atoms that move around a dopant or vacancy, which isn't ferroelectricity. Space groups hold within 0.012 Å, and coordinations are Hoppe's effective ones. A cell's framework is the bonds of the cations on Sn's sites, up to 1.3 times each one's mean length. The cell counts as its phase while it keeps most of the ideal framework's bonds, gains few others, and keeps roughly its shape, so it may be tilted, distorted, or rebuilt around a dopant.", "known_errors": ["Against measurements, where the first method is judged by marks that were set beforehand. In these checks alone, a cell with any polar distortion counts as having a 1/ε of 0, since none of the measured crystals is ferroelectric.", "1/ε of zirconates, hafnates, scandates and like perovskites at room temperature, in r²SCAN+rVV10, PBEsol and the LDA: 22 values are off by a mean 10%, 13% and 11%, or with signs −2.5%, −8% and −2.3% (mark 20%). That passes.", "1/ε between undoped oxides or their axes, in r²SCAN+rVV10, PBEsol and the LDA: 20 changes are off by 23%, 24% and 26% of their mean size (mark 50%); the sign is right in 20, 20 and 20 of 20 (mark 80%). That passes. Scored again afterwards, with each polar cell's own permittivity: 20 changes are off by 24%, 26% and 26% of their mean size; the sign is right in 20, 19 and 20 of 20.", "Anatase's soft mode under strain, with no measurement on strained rutile, in r²SCAN+rVV10, PBEsol and the LDA: 3 changes are off by 113%, 121% and 62% of their mean size (mark 50%); the sign is right in 3, 3 and 3 of 3 (mark 100%). That misses.", "The permittivity in a field has no check against measurements for such oxides.", "Undoped oxides' soft modes at room temperature, in r²SCAN+rVV10, PBEsol and the LDA: 11 values are off by a mean 17%, 27% and 15%, or with signs −14%, −27% and −9% (mark 15%). That misses.", "Lattice constants from rutile to RuO₂, IrO₂ and SnO₂, in r²SCAN+rVV10, PBEsol and the LDA: 6 changes are off by 10%, 17% and 16% of their mean size (mark 20%); the sign is right in 6, 6 and 6 of 6 (mark 100%). That passes.", "Undoped oxides' lattice constants at room temperature, in r²SCAN+rVV10, PBEsol and the LDA: 12 values are off by a mean 0.2%, 0.3% and 1.2%, or with signs −0.2%, −0.3% and −1.2% (mark 0.5%). That passes.", "Undoped oxides' optical permittivity, which for the first method is PBEsol's on its structure, in r²SCAN+rVV10, PBEsol and the LDA: 7 values are off by a mean 15%, 16% and 15%, or with signs 15%, 16% and 15% (mark 10%). That misses.", "Undoped oxides' gaps, mostly optical ones, in HSE06, the dielectric-dependent hybrid, r²SCAN+rVV10, PBEsol and the LDA: 18 values are off by a mean 8%, 6%, 29%, 42% and 40%, or with signs −2.6%, 3.0%, −29%, −42% and −40% (mark 10%); 11 changes are off by 38%, 20%, 38%, 48% and 43% of their mean size (mark 50%); the sign is right in 10, 11, 10, 9 and 10 of 11 (mark 80%). That passes.", "A ferroelectric cell's permittivity is that of one frozen domain. So a dopant or strain that makes it more polar can lower it here, and yet raise it at room temperature, by bringing the Curie point nearer. No such permittivity has a check against measurements.", "A finer k-mesh moved a soft mode's force constant by up to 0.1 eV/Å² in rutile, anatase and SrTiO₃, which is about 3% of a permittivity of 100, and 30% of one of 1,000. Equivalent axes can differ by as much. Four cases were repeated whole on finer meshes, which moved their gaps by under 1%.", "In the first 63 repeats in Quantum ESPRESSO, with other potentials, PBEsol's 1/ε differed by a median 3%. Soft crystals differed more: KTaO₃'s permittivity was about 330 here and 2,500 there, and BaO's 109 and 75.", "The learned potential slightly favours polar forms. Of the first 135 cells that were searched again from another seed, two ended lower, by 1 and 4 meV per formula unit. "], "static_permittivity_normal_to_the_film": {"r²SCAN+rVV10": 20.6, "PBEsol": 22.0, "LDA": 20.8}, "static_permittivity_along_a_b_c": {"r²SCAN+rVV10": [15.7, 15.7, 20.6], "PBEsol": [17.1, 17.1, 22.0], "LDA": [16.2, 16.2, 20.8]}, "mean_static_permittivity": {"r²SCAN+rVV10": 17.3, "PBEsol": 18.7, "LDA": 17.7}, "optical_permittivity_along_a_b_c": {"PBEsol on the r²SCAN+rVV10 structure": [4.77, 4.77, 4.84], "PBEsol": [4.84, 4.84, 4.92], "LDA": [4.68, 4.68, 4.76]}, "normal to the film": {"static_permittivity's_numerical_range": {"r²SCAN+rVV10": [20.3, 20.9], "PBEsol": [21.7, 22.4], "LDA": [20.5, 21.1]}, "permittivity_between_fields_of_±1_MV_per_cm": {"r²SCAN+rVV10": 20.6, "PBEsol": 22.0, "LDA": 20.8}, "polarisation_gained_in_each_field_uC_per_cm2": {"r²SCAN+rVV10": [1.74, 1.74], "PBEsol": [1.86, 1.86], "LDA": [1.75, 1.75]}, "energy_stored_in_each_field_J_per_cm3": {"r²SCAN+rVV10": [0.87, 0.87], "PBEsol": [0.94, 0.94], "LDA": [0.87, 0.87]}}, "soft_mode_along_a_b_c_per_cm": {"r²SCAN+rVV10": [144, 144, 145], "PBEsol": [136, 136, 143], "LDA": [142, 142, 149]}, "its_share_of_the_ions'_permittivity": {"r²SCAN+rVV10": [0.27, 0.27, 0.23], "PBEsol": [0.27, 0.27, 0.15], "LDA": [0.25, 0.25, 0.14]}, "the_cell's_lowest_and_highest_optical_vibration_per_cm": {"PBEsol": [91, 759]}, "gap_eV": {"r²SCAN+rVV10": 2.01, "PBEsol": 1.33, "LDA": 1.61, "HSE06": 3.03, "dielectric-dependent hybrid": 3.37}, "dielectric-dependent_hybrid's_share_of_exact_exchange": 0.209, "space_group": {"r²SCAN+rVV10": "I4/mcm", "PBEsol": "I4/mcm", "LDA": "I4/mcm"}, "a_b_c_A": {"r²SCAN+rVV10": [4.039, 4.039, 4.178], "PBEsol": [4.04, 4.04, 4.195], "LDA": [4.003, 4.003, 4.155]}, "angles_deg": {"r²SCAN+rVV10": [90.0, 90.0, 90.0], "PBEsol": [90.0, 90.0, 90.0], "LDA": [90.0, 90.0, 90.0]}, "volume_per_formula_unit_A3": {"r²SCAN+rVV10": 68.14, "PBEsol": 68.46, "LDA": 66.6}, "mean_polar_shift_of_Sn_along_a_b_c_A": {"r²SCAN+rVV10": [0.0, 0.0, 0.0], "PBEsol": [0.0, 0.0, 0.0], "LDA": [0.0, 0.0, 0.0]}, "mean_angle_at_the_anions_that_join_octahedra_deg": {"r²SCAN+rVV10": 176.7, "PBEsol": 171.4, "LDA": 171.8}, "saddles_that_it_left": {"PBEsol": ["P4/mmm, with a vibration of 92i per cm, for a gain of 12.79 meV per formula unit"]}, "as_a_film": {"normal_along_a_b_c": [0.0, 0.0, 1.0], "mean_stress_in_the_plane_GPa": {"r²SCAN+rVV10": -7.3, "PBEsol": -5.8, "LDA": -6.4}, "energy_over_the_stress-free_cell_meV_per_formula_unit": {"r²SCAN+rVV10": 62.9, "PBEsol": 47.3, "LDA": 52.5}}, "what_explains_them_in_r²SCAN+rVV10": {"by_element": {"Ba": {"mean_bond_A": 2.883, "shortest_bond_A": 2.846, "coordination": 11.9, "largest_shift_A": 0.0, "mean_PBEsol_born_charge_along_a_b_c_e": [2.8, 2.8, 2.79]}, "Sn": {"mean_bond_A": 2.041, "shortest_bond_A": 2.021, "coordination": 6.0, "largest_shift_A": 0.0, "mean_PBEsol_born_charge_along_a_b_c_e": [4.38, 4.38, 4.46]}, "O": {"largest_shift_A": 0.09, "mean_PBEsol_born_charge_along_a_b_c_e": [-2.39, -2.39, -2.42]}}, "framework's_bonds": {"ideal": 24, "lost": 0, "new": 0}, "valence_edge": {"over_the_mean_potential_at_the_oxygen_cores_eV": 121.87, "elements'_shares": {"O": 0.99}}, "conduction_edge": {"over_the_mean_potential_at_the_oxygen_cores_eV": 123.89, "elements'_shares": {"Sn": 0.68, "O": 0.32}}}, "changes": {"from": "perovskite BaSnO₃, as a (001) film at 0% biaxial strain", "1000 over the static permittivity normal to the film": {"r²SCAN+rVV10": -5.9, "PBEsol": -0.8, "LDA": -0.6, "methods_agree_on_the_sign": "yes"}, "1000 over the mean static permittivity": {"r²SCAN+rVV10": 3.2, "PBEsol": 6.9, "LDA": 7.4, "methods_agree_on_the_sign": "yes"}, "the permittivity between fields of ±1 MV/cm normal to the film": {"r²SCAN+rVV10": 2.3, "PBEsol": 0.4, "LDA": 0.3, "methods_agree_on_the_sign": "too close to tell"}, "the gap, in eV": {"r²SCAN+rVV10": 0.39, "PBEsol": 0.37, "LDA": 0.4, "HSE06": 0.4, "dielectric-dependent hybrid": 0.47, "methods_agree_on_the_sign": "yes"}}, "r²SCAN+rVV10_structure": {"cell_A": [[4.039, 4.039, 0.0], [4.039, -4.039, 0.0], [0.0, 0.0, -8.356]], "fractional_positions": {"Ba": "0.0000 0.0000 0.5000; 0.0000 0.0000 0.0000; 0.5000 0.5000 0.5000; 0.5000 0.5000 0.0000", "Sn": "0.0000 0.5000 0.7500; 0.0000 0.5000 0.2500; 0.5000 0.0000 0.7500; 0.5000 0.0000 0.2500", "O": "0.0000 0.5000 0.5000; 0.0000 0.5000 0.0000; 0.2607 0.2607 0.7500; 0.5000 0.0000 0.5000; 0.2393 0.2393 0.2500; 0.5000 0.0000 0.0000; 0.2393 0.7607 0.7500; 0.2607 0.7393 0.2500; 0.7607 0.2393 0.7500; 0.7393 0.7393 0.7500; 0.7393 0.2607 0.2500; 0.7607 0.7607 0.2500"}}, "run_times": ["a search with the learned potential PET-MAD, 2 runs (20 atoms): 52 to 73 s each on 16 vCPUs (AMD EPYC).", "PBEsol relaxation in VASP, 6 runs (20 atoms): 123 to 516 s each on 16 vCPUs (AMD EPYC).", "PBEsol forces on displaced atoms in VASP, 4 runs (20 atoms): 368 to 769 s each on 16 vCPUs (AMD EPYC, Intel Xeon).", "r²SCAN+rVV10 relaxation in VASP, 3 runs (20 atoms): 745 to 1,662 s each on 16 vCPUs (AMD EPYC, Intel Xeon).", "PBEsol permittivity and Born charges by perturbation theory in VASP, 3 runs (20 atoms): 894 to 1,262 s each on 16 vCPUs (AMD EPYC).", "r²SCAN+rVV10 forces on displaced atoms in VASP, 4 runs (20 atoms): 554 to 1,218 s each on 16 vCPUs (AMD EPYC, Intel Xeon).", "r²SCAN+rVV10 relaxation under constant forces in VASP, 4 runs (20 atoms): 1,206 to 1,314 s each on 16 vCPUs (AMD EPYC).", "r²SCAN+rVV10 levels on a fine mesh in VASP (20 atoms): 399 s on 16 vCPUs (Intel Xeon).", "PBEsol relaxation under constant forces in VASP (20 atoms): 157 s on 16 vCPUs (Intel Xeon).", "PBEsol levels on a fine mesh in VASP, 3 runs (20 atoms): 127 to 172 s each on 16 vCPUs (AMD EPYC, Intel Xeon).", "LDA relaxation in VASP, 2 runs (20 atoms): 257 to 349 s each on 16 vCPUs (AMD EPYC).", "LDA forces on displaced atoms in VASP, 2 runs (20 atoms): 283 to 438 s each on 16 vCPUs (AMD EPYC).", "LDA permittivity and Born charges by perturbation theory in VASP (20 atoms): 1,012 s on 16 vCPUs (AMD EPYC).", "LDA relaxation under constant forces in VASP (20 atoms): 163 s on 16 vCPUs (AMD EPYC).", "LDA levels on a fine mesh in VASP (20 atoms): 165 s on 16 vCPUs (AMD EPYC).", "HSE06 single point in VASP, 2 runs (20 atoms): 479 to 2,071 s each on 32 vCPUs (AMD EPYC, Intel Xeon).", "dielectric-dependent hybrid single point in VASP (20 atoms): 438 s on 32 vCPUs (Intel Xeon)."]}